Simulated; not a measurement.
{"formula": "Sc4RhIn", "space_group": "F-43m", "property": "relaxed structure and formation energy", "method": {"name": "r²SCAN", "program": "dft", "known_error": "On alloys and other crystals with few anions or none in our tests, it missed measured formation enthalpies by 0.05 eV per atom and volumes by 1.5% on average. Its competing phases and elements may have used any of our builds. Put on one zero, their energies agreed within 0.13 meV per atom in nine of ten, but about one magnetic run in fifty ended in another state."}, "notes": ["A learned potential took the relaxation's first steps, and DFT finished it. No distortion of lower symmetry was looked for, except any that an order of spins or orbitals brings, so the crystal may be unstable against one.", "The hull is built from a list of measured and predicted phases of these elements, in the same method. Most of those were relaxed by a learned potential and then loosely by DFT, which in a few left the potential's cell as it was.", "In our tests the cohesive energies of 22 transition metals missed by 0.4 eV per atom on average, and a compound carries its elements' errors in proportion.", "The states at the Fermi level are averaged over about 0.1 eV.", "A label such as Sc1 counts that element's sites, in the structure's order.", "The formation energy is relative to hcp Sc (ferromagnetic in r²SCAN, unlike the real metal; the moments lower that metal by about 40 meV per Sc atom), fcc Rh and tetragonal In.", "Our list of phases has no other structure of this formula, so none was compared."], "caution": "Some of these results are doubtful; see the notes after them.", "values": {"formation_energy_eV_per_atom": -0.595, "energy_above_hull_meV_per_atom": 21, "cohesive_energy_eV_per_atom": 4.59, "band_gap_eV": 0.0, "states_at_fermi_level_per_eV_per_atom": 0.53, "unenhanced_sommerfeld_coefficient_mJ_per_K2_per_mol_of_atoms": 1.26, "density_g_per_cm3": 5.06, "volume_Å3_per_atom": 21.74, "magnetic_order": "ferromagnetic", "kind_of_order_is_decided_in_this_method": false, "net_moment_μB_per_formula_unit": 0.42, "dimensions_of_bonding": 3, "is_polar": false, "nearest_neighbours_Å": {"Sc–Rh": 2.64, "Sc–In": 3.0}, "neighbours": {"Sc1": "3 Rh at 2.67 Å, 3 In at 3.22 Å and 6 Sc (3 at 3.23 and 3 at 3.38 Å)", "Sc2": "2 In at 3.00 Å, 10 Sc (2 at 3.23, 4 at 3.37 and 4 at 3.44 Å) and 2 Rh at 3.23 Å", "Sc3": "2 Rh at 2.64 Å (152° apart), 2 In at 3.25 Å and 10 Sc (4 at 3.37, 2 at 3.38 and 4 at 3.45 Å)", "Rh": "9 Sc (3 at 2.64, 3 at 2.67 and 3 at 3.23 Å)", "In": "9 Sc (3 at 3.00, 3 at 3.22 and 3 at 3.25 Å) and 3 In at 3.08 Å [icosahedron]"}, "shortest_distances_of_other_pairs_Å": {"Rh–Rh": 3.91}, "lowest_mixture_of_other_formulas": [{"formula": "Sc8RhIn3", "space_group": "P6_3mc", "share_of_atoms": 0.638, "formation_energy_eV_per_atom": -0.551, "structure_is_by_analogy": true}, {"formula": "Sc25Rh7In", "space_group": "Fm-3", "share_of_atoms": 0.234, "formation_energy_eV_per_atom": -0.543, "structure_is_by_analogy": true}, {"formula": "ScRh", "space_group": "Pm-3m", "share_of_atoms": 0.128, "formation_energy_eV_per_atom": -1.075, "structure_is_from": "the Materials Project"}], "energy_above_that_mixture_meV_per_atom": 21}, "structure": {"cell": {"a": 12.78}, "sites": [["Sc", "16e", 0.1005, 0.1005, 0.1005], ["Sc", "24f", 0.3097, 0, 0], ["Sc", "24g", 0.5589, 0.25, 0.25], ["Rh", "16e", 0.8919, 0.8919, 0.8919], ["In", "16e", 0.3352, 0.3352, 0.3352]], "relaxed_in": "r²SCAN", "before_relaxation": {"source": "a calculated one from the Alexandria database", "space_group": "F-43m", "cell": {"a": 12.8}, "sites": [["Sc", "16e", 0.1018, 0.1018, 0.1018], ["Sc", "24f", 0.3104, 0, 0], ["Sc", "24g", 0.5591, 0.25, 0.25], ["Rh", "16e", 0.8927, 0.8927, 0.8927], ["In", "16e", 0.3356, 0.3356, 0.3356]]}}, "notes_on_the_results": {"notes": ["The relaxed crystal is itself among the listed phases, one from Alexandria.", "The magnetic order is undecided, since a rougher run with opposed spins, which are slight within the atomic spheres, ended near or below parallel spins and wasn't followed up. DFT often gives a metal weak moments that the real one lacks, so this one's may not be real."]}, "run_times": {"relaxation_and_ground_state": ["The learned potential PET-MAD, first guess at the structure, which DFT may not use (24 atoms): 16 s on 4 vCPUs (Intel Xeon).", "r²SCAN single point, 5 runs (24 atoms): from 29 s (4×4×4 k-mesh, light settings) to 1.8 min (4×4×4 k-mesh, spin-polarised, light settings) on 4 vCPUs (Intel Xeon), summing to 5.8 min.", "r²SCAN single point, 7 runs: from 25 s (24 atoms, 6×6×6 k-mesh) to 2.6 min (24 atoms, 4×4×4 k-mesh, spin-polarised, light settings) on 16 vCPUs (Intel Xeon), summing to 9.4 min.", "r²SCAN relaxation (24 atoms, 4×4×4 k-mesh, spin-polarised, 5 steps): 61 s on 16 vCPUs (Intel Xeon).", "r²SCAN single point with band energies (24 atoms, 6×6×6 k-mesh, bands at 32 k-points, spin-polarised): 88 s on 16 vCPUs (Intel Xeon).", "Together these used 3.6 vCPU-hours."]}}